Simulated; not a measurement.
{"formula": "SrSnO3", "space_group": "Imma", "property": "point defect", "of": {"defect": "interstitial O"}, "method": {"name": "HSE06 supercell at one k-point, with the atoms relaxed from where r²SCAN left them after a search in PBEsol, and corrected for its size, with r²SCAN's changes of energy in a larger supercell of 130 atoms", "program": "VASP 6.6.1, with our DFT code for the band gap and the permittivities, and pydefect 0.10.1 for the correction", "known_error": "This sort of defect wasn't checked systematically, but donors' levels deeper than 0.1 eV were 0.3 eV from measured ones on average, and anion vacancies' 0.5 eV; those tests had no larger supercell and no relaxation in the hybrid."}, "notes": ["Charges from +2 to −2 were calculated, in a supercell of 60 atoms whose images lie 9.9 Å apart. There, at one mean-value k-point, away from Γ, VASP relaxed 30 defect structures with PBEsol, and then, with r²SCAN, the best at each charge that the defect held. A relaxation stops, often at its first step in the second functional, once it is predicted to gain under 4 meV more in the first or 8 meV in the second, and that gain is counted. One that runs out of steps may have up to 50 meV left. The size correction (after Kumagai and Oba) uses a static permittivity of 13 to 22 by axis.", "Each charge's spin was chosen at a k-point that splits degenerate levels, and in PBEsol unless another came close there, so a higher one may be the true one. Only its likeliest places were calculated, so a lower one may have been missed. Only the nearest neighbours are listed, so longer bonds may be left out.", "The remaining notes are on the crystal's structure and ground state.", "The gap in r²SCAN is typically 20 to 30% too narrow, by our tests."], "caution": "Some of these results are doubtful; see the notes after them.", "values": {"host_band_gap_eV": 3.47, "stable_charges": null, "transition_levels": [{"charges": "+2/+1", "above_valence_band_eV": null, "below_conduction_band_eV": null}, {"charges": "+1/0", "above_valence_band_eV": 0.92, "below_conduction_band_eV": 2.55}, {"charges": "0/-2", "above_valence_band_eV": 2.87, "below_conduction_band_eV": 0.6}], "capture_of_a_carrier": {"charge_before": 1, "captures": "electron", "zero_phonon_line_eV": 2.55, "relaxation_energy_eV": 1.42, "mean_phonon_energy_meV": 108, "huang_rhys_factor": null, "classical_barrier_to_nonradiative_capture_eV": 0.22, "emission_peak_if_radiative_eV": 1.12, "emission_width_at_300_K_eV": 0.94}}, "structure": {"cell": {"a": 5.717, "b": 8.051, "c": 5.763}, "sites": [["Sr", "4e", 0, 0.25, 0.4927], ["Sn", "4a", 0, 0, 0], ["O", "4e", 0, 0.25, 0.9268], ["O", "8g", 0.25, 0.0402, 0.25]], "relaxed_in": "r²SCAN", "starting_structure": "a calculated one from the Materials Project"}, "ground_state": {"method": "r²SCAN", "program": "our DFT code", "energy_above_hull_meV_per_atom": 0, "magnetic_order": "none"}, "notes_on_the_results": {"notes": ["The perfect crystal gains by a distortion that a defect or a carrier set off in another calculation, so it is probably unstable at 0 K, and these numbers are for the undistorted form.", "VASP then relaxed the perfect cell and five of the defect's structures in HSE06, on the same lattice. The perfect cell's atoms hardly moved. The valence-band top is the perfect cell's highest level, moved by r²SCAN's step from its k-point to the true top, and the gap of 3.5 eV is HSE06's by our DFT code. These values leave out spin–orbit coupling, which hardly changes the ground state's gap.", "The study in r²SCAN has these doubts. At a charge of +2, but for the move of the valence-band top to HSE06's, holes are bound hardly more deeply than in the perfect crystal, if at all, and may lie on the host. So that charge isn't counted. Whether a charge more positive than +1 is stable isn't known, since that turns on an energy that this method can't give. The hybrid started only from its structures, so a level beside a charge of +2 isn't settled here either.", "With r²SCAN, VASP also relaxed the states that are stable or nearly so in a larger supercell, of 130 atoms whose images lie 12.7 Å apart, and corrected them likewise. That changed their energies by −0.08 eV at +2, −0.09 eV at +1, −0.02 eV at 0, −0.02 eV at −1 and −0.15 eV at −2. HSE06 wasn't run in that cell, and its energies at those charges are given the same changes.", "As the Fermi level rises through the gap, the defect's charge seems to go from +2 to +1, then 0, then −2. (+2/+1) isn't settled, and came out 0.46 eV above the valence-band top and 3.01 eV below the conduction-band bottom. (+1/0) lies 0.92 eV above the valence-band top and 2.55 eV below the conduction-band bottom. (0/−2) lies 2.87 eV above the valence-band top and 0.60 eV below the conduction-band bottom. It takes more than one electron at once (negative U), and there the charge −1 lies 0.31 eV higher.", "Counting from the valence-band top, the study from r²SCAN's energies, in the same gap, has (+2/+1) at 0.08 eV; (+1/0) at 1.04 eV; (0/−2) at 2.77 eV. Not all of that study's levels are settled.", "At a charge of −2, it has 2 Sn at 2.10 to 2.13 Å, 2 Sr at 2.32 to 2.37 Å and 2 O at 2.38 to 2.55 Å, and one O atom has moved 1.2 Å away from it. At a charge of 0, it has 1 O at 1.45 Å, and one O atom has moved 0.7 Å away from it. At a charge of +1, with one unpaired electron and 83% of the atoms' spin on two O, it has 1 O at 1.30 Å. At a charge of +2, it has 2 O at 1.43 Å.", "The defect's own relaxation in HSE06 gained 0.72 eV at +2, 0.17 eV at +1, 0.03 eV at 0, 0.01 eV at −1 and 0.01 eV at −2.", "At a charge of +1 the defect can capture an electron from the conduction-band bottom, which frees 2.55 eV. The atoms then move, by 6.1 amu^½ Å in mass-weighted distance, and give 1.42 eV to phonons, so the emission peaks at 1.12 eV. Of that relaxation, 0.42 eV is the correction for the cell's size, mostly for the ions' polarisation beyond it. The motion and its forces are only those within the cell. By the forces that set off that motion, the phonons' mean energy is 108 meV, and so the Huang–Rhys factor is 13. That makes the band 0.92 eV wide at half its height in the cold, and 0.94 eV at 300 K. The two states' parabolas cross 0.22 eV up, which is the classical barrier to capture without light. Any error in HSE06's gap passes into these energies. Stiff modes rule the phonons' mean energy, and far softer ones the atoms' motion, so that Huang–Rhys factor can't be trusted. In our one test, HSE06 put the emission of C in GaN 0.6 eV too low.", "At a charge of +2, 0 and −2 at least one starting structure didn't settle, or rearranged the whole cell, and is left out.", "HSE06 often makes so wide a gap too narrow, by a few tenths of an eV or, in the widest, by over 2 eV, so levels may lie further from one edge or both than is given, and one just inside the true gap may be missed.", "Another form of this crystal is 4 meV per atom lower, so this one may be unstable to a distortion that this supercell can't hold."]}, "run_times": {"this_property": ["Our DFT code, r²SCAN single point (10 atoms, 4×4×4 k-mesh): 7 s on 4 vCPUs (AMD EPYC).", "Our DFT code, HSE06 single point with band energies (10 atoms, 4×4×4 k-mesh, bands at 1 k-point): 32 s on 16 vCPUs (AMD EPYC).", "Our DFT code, r²SCAN single point with band energies (10 atoms, 5×5×5 k-mesh, bands at 4 k-points): 8 s on 4 vCPUs (AMD EPYC).", "Our DFT code, r²SCAN DFPT Γ-point phonons, permittivity and Born charges with their ground state (10 atoms, 5×5×5 k-mesh, further k-points of its own for the field's response): 25 s on 16 vCPUs (AMD EPYC).", "pydefect, finite-size charge corrections, 34 runs: 2 to 4 s each on 4 vCPUs, summing to 92 s.", "Its runs, timed or not, include those on the perfect crystal, and the semilocal search for the defect's structures."]}}